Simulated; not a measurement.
{"formula": "Y5Mg2Ni2", "space_group": "Cmce", "property": "plasma frequency and Fermi velocity", "method": {"name": "r²SCAN", "program": "The DFT code and BoltzTraP2 26.3.1", "known_error": "In our tests on 28 metals, its plasma frequencies missed the measured ones by 13% in the median and were mostly too high, most of all in the magnets Fe and FeSn, at 1.7 and 2.6 times the measured."}, "notes": ["BoltzTraP2 interpolated the bands from 565 irreducible k-points. The sums over the Fermi surface are at 300 K, without spin–orbit coupling. The plasma frequency is Drude's, unscreened. All electrons are taken to have one mean free path λ, which isn't calculated. Correlations that make electrons heavier are left out."], "values": {"plasma_frequency_eV": 2.22, "rms_fermi_velocity_1e5_m_per_s": 2.57, "resistivity_times_mean_free_path_1e-16_ohm_m2": 27.2, "lowest_plasma_frequency_eV": 1.79, "highest_plasma_frequency_eV": 2.43, "resistivity_times_mean_free_path_along_best_axis_1e-16_ohm_m2": 23.1, "resistivity_times_mean_free_path_along_worst_axis_1e-16_ohm_m2": 39.9}, "structure": {"cell": {"a": 17.24, "b": 7.427, "c": 7.203}, "sites": [["Y", "4a", 0, 0, 0], ["Y", "16g", 0.1137, 0.1873, 0.321], ["Mg", "8d", 0.2299, 0, 0], ["Ni", "8f", 0, 0.1194, 0.6125]], "relaxed_in": "r²SCAN", "starting_structure": "a calculated one from the Alexandria database"}, "ground_state": {"method": "r²SCAN", "program": "dft", "energy_above_hull_meV_per_atom": 94, "magnetic_order": "none"}, "notes_on_the_results": {"notes": ["The plasma frequency is 2.43 eV along b, 2.38 along c and 1.79 along a, with a root mean square of 2.22. On their own k-mesh, these sums have 0.73 states per eV and atom at the Fermi level.", "The resistivity times λ is 23.1 × 10⁻¹⁶ Ω m² along b, 23.8 along c and 39.9 along a, with a harmonic mean of 27.2."]}, "run_times": {"this_property": ["r²SCAN single point with band energies, 7 runs (18 atoms, 120 k-points): from 25 s (bands at 36 k-points) to 1.8 min (bands at 320 k-points) on 16 vCPUs (Intel Xeon), summing to 7.4 min.", "BoltzTraP2, band interpolation and Boltzmann transport, 4 runs (18 atoms): from 3 s (13 bands, 92 irreducible k-points) to 6 s (13 bands, 565 irreducible k-points) on 4 vCPUs (AMD EPYC), summing to 16 s.", "Together these used 2.0 vCPU-hours."]}}